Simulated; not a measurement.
{"formula": "Li2B4O7", "space_group": "I4_1cd", "property": "the elastic constants, and the bulk, shear and Young's moduli", "method": {"name": "small strains, starting from the crystal as relaxed in revPBE+D3", "program": "our DFT code", "run_in": "revPBE+D3", "as_run": ["Our DFT code strained the relaxed crystal, in revPBE+D3."], "by_quantity": ["bulk modulus: revPBE+D3, Hill's mean"], "in_general": "The cell is strained slightly along each independent direction, its atoms are relaxed, and the elastic constants are read from the stresses, in the ground state's own method and magnetic order. The moduli are Hill's means for a dense polycrystal at 0 K. They say how a perfect crystal gives at first, and nothing of when it yields or breaks. Our DFT code, VASP or ABINIT gives the forces and stresses, and our own scripts fit the constants to them. Outside our DFT code they also relax the atoms, and they correct VASP's stress for its cutoff."}, "notes": ["Our DFT code strained the relaxed crystal, in revPBE+D3."], "structure": {"cell": {"a": 9.461, "c": 10.246}, "sites": [["Li", "16b", 0.1453, 0.1608, 0], ["B", "16b", 0.0559, 0.1119, 0.7294], ["B", "16b", 0.0897, 0.332, 0.5987], ["O", "8a", 0, 0, 0.1455], ["O", "16b", 0.0546, 0.3417, 0.0791], ["O", "16b", 0.0641, 0.18, 0.3051], ["O", "16b", 0.1424, 0.2172, 0.6624]], "relaxed_in": "revPBE+D3", "starting_structure": "a measured one from the Crystallography Open Database"}, "values": {"bulk_modulus_in_GPa": 42, "shear_modulus_in_GPa": 43, "Young's_modulus_in_GPa": 96}, "notes_on_the_results": {"notes": ["Elastic constants in GPa (atoms relaxed under strains of about 1%, x along a and y in the plane of a and b): C₁₁ = 130, C₁₂ = −5.2, C₁₃ = 25.3, C₃₃ = 46.5, C₄₄ = 53.4, C₆₆ = 48.0.", "A polycrystal, by Hill's mean: bulk modulus 41.6 GPa, shear modulus 43.2 GPa, Young's modulus 96.3 GPa, Poisson's ratio 0.11."]}, "run_times": {"this_calculation": ["Our DFT code, revPBE+D3 relaxation in a fixed cell for the elastic constants, 5 runs (52 atoms, 45 k-points): from 11 s (2 steps) to 2.2 min (10 steps) on 16 vCPUs, summing to 6.4 min."]}}